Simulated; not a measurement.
{"formula": "Ba2SrCr2O6", "space_group": "I4/mmm", "property": "refractive index and optical absorption", "method": {"name": "r²SCAN+U by independent particles, moved to HSE06's gap, without excitons, local fields, phonons or spin–orbit coupling", "program": "dft", "known_error": "We have no test on magnets, and in our tests on 54 other crystals with direct gaps over 1.2 eV, it missed the refractive index measured below the gap by 3% on average."}, "notes": ["The onsets share the error of HSE06's gap. In our tests on 44 magnetic insulators of 3d metals, HSE06 missed the measured gap, mostly an edge of absorption, by 0.7 eV on average, and was usually too wide.", "Coordinates of k are in the reciprocal axes of the conventional cell.", "The remaining notes are on the crystal's structure and ground state.", "In our tests on oxides, the gap in r²SCAN with a U missed measured ones by 0.5 eV on average, and was about as often too wide as too narrow.", "r²SCAN+U can choose the wrong magnetic order, or give one to a crystal that really has none."], "caution": "Some of these results are doubtful; see the notes after them.", "values": {"refractive_index_at_long_wavelengths": 2.1, "electronic_permittivity": 4.4, "refractive_index_at_589_nm": 2.52, "refractive_index_at_589_nm_by_polarisation": {"across c": 2.72, "along c": 2.08}, "birefringence_at_long_wavelengths": 0.117, "birefringence_at_589_nm": 0.644, "abbe_number": null, "onset_of_direct_absorption_at_1_per_μm_eV": 2.07, "onset_above_band_gap_eV": 0.07, "onset_of_direct_absorption_at_10_per_μm_eV": 3.7, "direct_absorption_at_589_nm_per_μm": 4.9, "efficiency_of_an_ideal_solar_cell_0.5_μm_thick_by_direct_absorption_percent": 20.6}, "structure": {"cell": {"a": 3.963, "c": 20.63}, "sites": [["Ba", "4e", 0, 0, 0.1793], ["Sr", "2a", 0, 0, 0], ["Cr", "4e", 0, 0, 0.4032], ["O", "4e", 0, 0, 0.3119], ["O", "8g", 0, 0.5, 0.0813]], "relaxed_in": "r²SCAN+U (U = 1 eV on Cr)", "starting_structure": "a calculated one from the Open Quantum Materials Database"}, "ground_state": {"method": "r²SCAN+U", "program": "dft", "energy_above_hull_meV_per_atom": 18, "magnetic_order": "antiferromagnetic", "kind_of_order_is_decided_in_this_method": false}, "notes_on_the_results": {"notes": ["Every transition is moved up by 1.28 eV, which makes the least direct gap 2.00 eV, as in HSE06. That is also its band gap.", "The transition across r²SCAN+U's least direct gap, at the zone-boundary point k = (0.5, 0.5, 0), is forbidden or nearly so: its Kane energy 2|p|²/m is under 0.01 eV. No transition at that point up to 3.0 eV higher has a mean Kane energy of 1 eV.", "Some polarisation reaches 1 per μm at 2.06 eV, and at 4.33 eV all of them do, a spread of 2.27 eV. By axis, it is first reached at 2.06 eV across c and 4.33 eV along c.", "Up to 9 eV, the mean ε₂, smoothed by 0.1 eV, has 5 peaks, of which the lowest in energy and the most prominent are 1.2 at 2.2 eV, 2.0 at 4.3 eV, 4.9 at 6.8 eV and 4.3 at 7.7 eV.", "Light of 589 nm lies above the direct gap, so the index there is the real part of a complex one, which we haven't tested and which can change fast with the wavelength. The mean index doesn't rise from 656 nm to 486, where it is 2.25 and 2.10, so it has no Abbe number.", "Sunlight (AM1.5G) offers 14.6 mA/cm² above the band gap of 2.00 eV, of which a film 500 nm thick on a mirror, with no reflection at its front, absorbs 13.2. With only the radiative loss of a perfect absorber with that gap, a film's efficiency would be 20.6%. That is as uncertain as the absorption near the edge.", "The shift exceeds the gap that it corrects, so the strength of the absorption near the edge is uncertain. Where that absorption is strong, the index is uncertain too, even at long wavelengths. In a magnet one shift for all transitions is crude, and those within an ion's own shell, which colour many such crystals, are missing.", "The remaining notes are on the crystal's structure and ground state.", "The magnetic order is undecided, since the lowest states are too close to rank with confidence.", "The gap depends on the order: in r²SCAN+U and on the same k-points, another state, with a net moment of 6.0 μB per formula unit, has a gap that is 0.46 eV narrower."]}, "run_times": {"this_property": ["HSE06 single point with band energies (11 atoms, 49 k-points, bands at 5 k-points, spin-polarised): 29 s on 16 vCPUs (AMD EPYC).", "r²SCAN+U single point with independent-particle optics (11 atoms, 256 k-points, 128-point k-mesh for the optics, 107 bands, k·p interpolation between the k-points, spin-polarised): 77 s on 4 vCPUs (AMD EPYC).", "r²SCAN+U single point with independent-particle optics (11 atoms, 256 k-points, 1 k-point for the optics, 40 empty bands, spin-polarised): 66 s on 4 vCPUs (AMD EPYC).", "Together these used 17 vCPU-minutes."]}}